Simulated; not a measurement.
{"formula": "Sr2(NO3)(OH)3", "space_group": "P-62m", "property": "point defect", "of": {"defect": "Li on Sr's site"}, "method": {"name": "r²SCAN supercell at one k-point, searched from several starting structures in PBEsol, corrected for its size, and set against HSE06's band edges", "program": "VASP 6.6.1, with our DFT code for the band edges and the permittivity, and pydefect 0.10.1 for the correction", "known_error": "Twenty-four acceptors' levels were 0.26 eV from measured ones on average, and mostly too deep, and localised holes were up to 0.8 eV too deep; formation energies were 0.5 eV off for Schottky and Frenkel pairs, nearly all in halides, and a like calculation of neutral oxygen vacancies was 0.8 eV off."}, "notes": ["Charges from +3 to −1 were calculated, in a supercell of 72 atoms whose images lie 9.7 Å apart. There, at one mean-value k-point, away from Γ, VASP relaxed 15 defect structures with PBEsol, and then, with r²SCAN, the best at each charge that the defect held. A relaxation stops, often at its first step in the second functional, once it is predicted to gain under 4 meV more in the first or 8 meV in the second, and that gain is counted. One that runs out of steps may have up to 50 meV left. The size correction (after Kumagai and Oba) uses a static permittivity of 7.8 to 8.8 by axis.", "The remaining notes are on the crystal's structure and ground state.", "The gap in r²SCAN is typically 20 to 30% too narrow, by our tests."], "caution": "Some of these results are doubtful; see the notes after them.", "values": {"host_band_gap_eV": 4.74, "stable_charges": [0, -1], "further_charges_may_be_stable": true, "transition_levels": [{"charges": "0/-1", "above_valence_band_eV": 1.9, "below_conduction_band_eV": 2.84, "kind": "hole localised at the defect"}], "formation_energy_with_fermi_level_at_valence_band_top_eV": {"+1": 3.2, "0": 2.48, "-1": 4.38}, "formation_energy_with_fermi_level_in_mid_gap_eV": 2.01, "growth_for_these_energies": {"chemical_potentials_from_elements_at_0_K_eV": {"Li": -2.67, "Sr": -5.34}, "in_equilibrium_with": ["N₂ gas at 1000 K and 1 bar", "solid Sr(OH)₂ from the Materials Project", "solid Li₂O from the Materials Project", "solid SrO from the Materials Project"]}, "unpaired_electrons": {"0": 1, "-1": 0}, "capture_of_a_carrier": {"charge_before": 0, "captures": "electron", "zero_phonon_line_eV": 2.84, "relaxation_energy_eV": 1.25, "mean_phonon_energy_meV": 78, "huang_rhys_factor": 16.2, "classical_barrier_to_nonradiative_capture_eV": 0.51, "emission_peak_if_radiative_eV": 1.59, "emission_width_at_300_K_eV": 0.77}}, "structure": {"cell": {"a": 6.596, "c": 3.555}, "sites": [["Sr", "2c", "1/3", "2/3", 0], ["N", "1a", 0, 0, 0], ["H", "3g", 0.3082, 0, 0.5], ["O", "3f", 0.8102, 0, 0], ["O", "3g", 0.4543, 0, 0.5]], "relaxed_in": "r²SCAN", "starting_structure": "a measured one from the Crystallography Open Database"}, "ground_state": {"method": "r²SCAN", "program": "our DFT code", "energy_above_hull_meV_per_atom": 0, "magnetic_order": "none"}, "notes_on_the_results": {"notes": ["Aligned by the mean electrostatic potential, HSE06's valence-band top lies 0.85 eV below r²SCAN's, and its conduction-band bottom 0.59 eV above r²SCAN's, whose gap is 3.30 eV with the supercell's settings. Unless it is said below, a deep level stays put while those edges move, so its depth changes by that edge's shift.", "At the level (0/−1) the hole is localised on a single O (one with 1 H and 3 Sr neighbours). Its energy is taken from the orbital that it empties, in the distorted cell with that orbital filled, since r²SCAN would spread it out, and moves with the valence-band top from r²SCAN to HSE06. It isn't known whether the defect can turn positive, since no starting structure put a second hole into the first one's distortion.", "At a charge of −1, it has 3 O at 1.99 Å and 5 H at 2.26 to 3.06 Å, where Sr had 9 O at 2.62 to 2.80 Å and 6 H at 2.90 Å (of which 1 H is now 3.41 Å away and 6 O are now 2.86 to 3.80 Å away), and lies 1.1 Å off the site. At a charge of 0 the defect has the localised hole. 91% of its orbital is on one O. The O's bond to H, of 0.97 Å, lengthens by 0.02 Å, and its 3 bonds to Sr, of 2.53 to 2.57 Å, lengthen by between 0.16 and 0.37 Å. The O moves 0.23 Å relative to those neighbours.", "At a charge of +1 it or the atoms near it can rearrange, but the best such structure that was found misses being stable by 0.72 eV where it comes nearest: it has 5 O at 1.94 to 2.80 Å and 6 H at 2.21 to 3.08 Å, where Sr had 9 O at 2.62 to 2.80 Å and 6 H at 2.90 Å (of which 4 O are now 2.85 to 3.56 Å away), and lies 1.1 Å off the site, and one O atom has moved 2.0 Å towards the defect's site, and two O have formed a bond of 1.44 Å.", "By these energies the crystal can't form from H₂, N₂ and O₂ at 1000 K and 1 bar (−0.71 eV for H, −1.03 eV for N and −1.10 eV for O), so the growth that needs the least of those gases is taken, whether or not it is the best.", "At a charge of 0 the defect can capture an electron from the conduction-band bottom, which frees 2.84 eV. The atoms then move, by 3.2 amu^½ Å in mass-weighted distance, and give 1.25 eV to phonons, so the emission peaks at 1.59 eV. Of that relaxation, 0.48 eV is the correction for the cell's size, mostly for the ions' polarisation beyond it. The motion and its forces are only those within the cell. By the forces that set off that motion, the phonons' mean energy is 78 meV, and so the Huang–Rhys factor is 16. That makes the band 0.73 eV wide at half its height in the cold, and 0.77 eV at 300 K. The two states' parabolas cross 0.51 eV up, which is the classical barrier to capture without light. Any error in HSE06's gap passes into these energies. Stiff modes rule the phonons' mean energy, so the Huang–Rhys factor is a lower bound. The electron is taken from its band's edge, though by this method it first traps itself in this crystal, by 1.23 eV, which would lower the zero-phonon line by as much. In our tests in GaN, this method's emission peaks were 0.15 to 0.9 eV too low.", "By this method a hole also traps itself in the perfect crystal, by 0.91 eV, so no more than the rest of its depth binds it to the defect.", "With the Fermi level less than 0.36 eV below the conduction-band bottom its energy is below zero, so it would form until it had pushed the Fermi level back.", "Only the nearest neighbours are listed, so longer bonds may be left out. HSE06 often makes so wide a gap too narrow, by a few tenths of an eV or, in the widest, by over 2 eV, so levels may lie further from one edge or both than is given, and one just inside the true gap may be missed. The edges' error also passes into the formation energies of charged states, and of those with a shallow or localised carrier."]}, "run_times": {"this_property": ["Our DFT code, r²SCAN single point (12 atoms, 112 k-points): 6 s on 4 vCPUs (AMD EPYC).", "Our DFT code, HSE06 single point with band energies (12 atoms, 54 k-points, bands at 2 k-points): 23 s on 16 vCPUs (AMD EPYC).", "Our DFT code, r²SCAN single point with band energies (12 atoms, 200 k-points, bands at 4 k-points): 7 s on 4 vCPUs (AMD EPYC).", "Our DFT code, r²SCAN DFPT Γ-point phonons, permittivity and Born charges with their ground state (12 atoms, 112 k-points, further k-points of its own for the field's response): 17 s on 16 vCPUs (AMD EPYC).", "pydefect, finite-size charge corrections, 25 runs: 2 to 6 s each on 4 vCPUs, summing to 72 s.", "Its runs, timed or not, include those on the perfect crystal, and any on an element, but not those behind its hull of competing phases."]}}